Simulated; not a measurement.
{"formula": "C2H2ClN3", "space_group": "Pca2_1", "property": "effective masses", "method": {"name": "r²SCAN+rVV10 without spin–orbit coupling or phonons, as the bare bands' conductivity masses, averaged over each edge's carriers at 300 K", "program": "The DFT code and BoltzTraP2 26.3.1"}, "notes": ["A carrier's mass is the harmonic mean over directions.", "The distance to the next band is the least at one k-point, among the states within 0.1 eV of the edge.", "A density-of-states mass gives the effective density of states at 300 K, and can lie under the conductivity mass where a band isn't parabolic.", "Coordinates of k are in the reciprocal axes of the conventional cell.", "The remaining notes are on the crystal's structure and ground state.", "In a crystal of molecules, the gap in r²SCAN+rVV10 was typically 35 to 45% narrower than by G₀W₀ in our tests."], "caution": "Some of these results are doubtful; see the notes after them.", "structure": {"cell": {"a": 10.637, "b": 3.585, "c": 9.777}, "sites": [["C", "4a", 0.1307, 0.2352, 0], ["C", "4a", 0.2113, 0.0101, 0.403], ["H", "4a", 0.1202, 0.8928, 0.379], ["H", "4a", 0.2093, 0.0784, 0.703], ["N", "4a", 0.0994, 0.2458, 0.8696], ["N", "4a", 0.2028, 0.0987, 0.8093], ["N", "4a", 0.2455, 0.0923, 0.0272], ["Cl", "4a", 0.0341, 0.395, 0.1257]], "relaxed_in": "r²SCAN+rVV10", "starting_structure": "a measured one from the Crystallography Open Database"}, "values": {"electron_mass_mₑ": 1.8, "electron_masses_by_direction_mₑ": {"along a": 1.7, "along c": 1.8, "along b": 2.1}, "electron_density_of_states_mass_mₑ": 1.8, "effective_density_of_conduction_states_at_300_K_per_cm3": 5.8e+19, "conduction_bottom_at": "zone-boundary point k = (0, 0.5, 0)", "distance_to_the_next_conduction_band_eV": 0.14, "hole_mass_mₑ": 14, "hole_masses_by_direction_mₑ": {"along c": 12, "along b": 15, "along a": 16}, "hole_density_of_states_mass_mₑ": 11, "effective_density_of_valence_states_at_300_K_per_cm3": 8.8e+20, "valence_top_at": "Γ", "distance_to_the_next_valence_band_eV": 0.0}, "ground_state": {"method": "r²SCAN+rVV10", "program": "dft", "energy_above_hull_meV_per_atom": 265, "magnetic_order": "none"}, "notes_on_the_results": {"notes": ["The remaining notes are on the crystal's structure and ground state.", "Its volume ends 7% smaller than in the measured structure from which it began. The calculation leaves out thermal and zero-point expansion."], "on_the_method": {"known_error": "We have no test on crystals of molecules or on bands as narrow as its holes', whose masses depend strongly on the functional, and whose real carriers often hop as small polarons."}}, "run_times": {"this_property": ["r²SCAN+rVV10 single point with band energies, 5 runs (32 atoms, 32 k-points): from 13 s (bands at 36 k-points) to 40 s (bands at 320 k-points) on 16 vCPUs (AMD EPYC), summing to 2.4 min.", "r²SCAN+rVV10 single point with band energies (32 atoms, 32 k-points, bands at 4 k-points): 17 s on 4 vCPUs (AMD EPYC).", "BoltzTraP2, band interpolation and Boltzmann transport (32 atoms, 8 bands, 374 irreducible k-points): 16 s on 4 vCPUs (AMD EPYC).", "Together these used 40 vCPU-minutes."]}}